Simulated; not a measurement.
{"formula": "Sr2W3O10", "space_group": "C2/m", "property": "refractive index and optical absorption", "method": {"name": "r²SCAN+U by independent particles, moved to HSE06's gap, without excitons, local fields, phonons or spin–orbit coupling", "program": "dft", "known_error": "We have no test on magnets, and in our tests on 54 other crystals with direct gaps over 1.2 eV, it missed the refractive index measured below the gap by 3% on average."}, "notes": ["Those differ slightly, which adds to the error of any difference between the runs, and can by itself fail a check.", "In a magnet one shift for all transitions is crude, and those within an ion's own shell, which colour many such crystals, are missing. Its magnetic order, with its orbitals, has less symmetry than the given structure, and so adds to any difference between polarisations. Domains, or warmth, would average that part out. If p, d or f levels of W form a band edge, spin–orbit coupling mixes them, which can brighten a weak or forbidden transition, though not one that parity forbids, and can shrink the spread between polarisations.", "Spin–orbit coupling, which is left out, may change the gap and this spectrum.", "The onsets share the error of HSE06's gap. In our one test on a magnet of a 4d or 5d metal HSE06's gap was about 2 eV wider than the measured one, and in 44 magnetic insulators of 3d metals it missed by 0.7 eV on average.", "Coordinates of k are in the reciprocal axes of the conventional cell.", "The remaining notes are on the crystal's structure and ground state.", "The gap in r²SCAN+U may be too narrow, but a U on Mo or W can also open a gap in a crystal that is really a metal.", "The magnetic orders were compared without spin–orbit coupling, which is strong on W, and can change which is lowest.", "r²SCAN+U can choose the wrong magnetic order, or give one to a crystal that really has none.", "A U can give moments to a compound with one d electron that really has none, as it does the metal SrVO₃, and VO₂, whose ions really pair."], "caution": "Some of these results are doubtful; see the notes after them.", "structure": {"cell": {"a": 18.384, "b": 5.982, "c": 7.669, "beta": 113.24}, "sites": [["Sr", "4i", 0.1024, 0, 0.7175], ["Sr", "4i", 0.2042, 0, 0.3281], ["W", "4g", 0, 0.2495, 0], ["W", "4i", 0.3123, 0, 0.9637], ["W", "4i", 0.4154, 0, 0.5145], ["O", "4e", 0.25, 0.25, 0], ["O", "4h", 0, 0.2881, 0.5], ["O", "4i", 0.0194, 0, 0.1817], ["O", "4i", 0.2682, 0, 0.7126], ["O", "4i", 0.3715, 0, 0.2455], ["O", "4i", 0.4736, 0, 0.7961], ["O", "8j", 0.1071, 0.2598, 0.0299], ["O", "8j", 0.1453, 0.2656, 0.4829]], "relaxed_in": "r²SCAN+U (U = 3 eV on W)", "starting_structure": "a calculated one from the Alexandria database"}, "values": {"refractive_index_at_long_wavelengths": 2.42, "electronic_permittivity": 5.86, "refractive_index_at_589_nm": 2.35, "refractive_index_at_589_nm_by_polarisation": {"at 7° from a": 2.2, "nearly perpendicular to the ab plane": 2.36, "at 7° from b": 2.47}, "birefringence_at_long_wavelengths": 0.196, "birefringence_at_589_nm": 0.266, "abbe_number": null, "onset_of_direct_absorption_at_1_per_μm_eV": 0.95, "onset_above_band_gap_eV": 0.2, "onset_of_direct_absorption_at_10_per_μm_eV": 2.87, "direct_absorption_at_589_nm_per_μm": 3.8, "efficiency_of_an_ideal_solar_cell_0.5_μm_thick_by_direct_absorption_percent": 20.9}, "ground_state": {"method": "r²SCAN+U", "program": "dft", "energy_above_hull_meV_per_atom": 86, "magnetic_order": "antiferromagnetic"}, "notes_on_the_results": {"notes": ["Every transition is moved down by 0.29 eV, which makes the least direct gap 0.87 eV, as in HSE06. The band gap in HSE06 is 0.75 eV, and without phonons nothing is absorbed between the two.", "The transition across r²SCAN+U's least direct gap, at a point near k = (0, 0.46, 0.02), is weak: its Kane energy 2|p|²/m is 0.02 eV, as a mean over polarisations. No transition at that point up to 3.0 eV higher has a mean Kane energy of 1 eV.", "Some polarisation reaches 1 per μm at 0.92 eV, and at 1.66 eV all of them do, a spread of 0.74 eV. The first polarisation lies at 24° from a and the last nearly perpendicular to the ab plane, 67° apart.", "Up to 8 eV, the mean ε₂, smoothed by 0.1 eV, has peaks of 1.4 at 1.4 eV and 5.9 at 5.0 eV.", "Light of 589 nm lies above the direct gap, so the index there is the real part of a complex one, which we haven't tested and which can change fast with the wavelength. The mean index rises by 0.0997 from 656 to 486 nm, for an Abbe number of 13.5, which doesn't count, since the crystal absorbs at or near those wavelengths.", "Sunlight (AM1.5G) offers 57.5 mA/cm² above the band gap of 0.75 eV, of which a film 500 nm thick on a mirror, with no reflection at its front, absorbs 48.4 by direct transitions. With only the radiative loss of a perfect absorber with that gap, a film's efficiency would be 20.9%.", "HSE06 can hold up moments and open a false gap in a compound of a 4d or 5d metal that is really a metal, as many ruthenates and molybdates are.", "The remaining notes are on the crystal's structure and ground state.", "A U works against bonds between atoms of Mo or W, and favours moments in their place. In this crystal, atoms of Mo or W have moments, and their polyhedra share edges or faces. Not all such neighbours really bond. But if these do, their moments, their couplings and the gap may be false, and a form with shorter bonds may be more stable. An oxide may also seem much more stable than it is: of 36 with such moments, the U lowered the energy above the hull in 28, and by over 100 meV per atom in 11."]}, "run_times": {"this_property": ["HSE06 single point with band energies (30 atoms, 36 k-points, bands at 8 k-points, spin-polarised): 2.0 min on 32 vCPUs (AMD EPYC).", "PBEsol+U single point, 2 runs (30 atoms, 8 k-points, spin-polarised): 17 to 53 s each on 4 vCPUs (Intel Xeon).", "PBEsol+U search for the lowest filling of the orbitals (30 atoms, 8 k-points, spin-polarised, light settings): 78 s on 4 vCPUs (AMD EPYC 9R45).", "HSE06 single point with band energies (30 atoms, 36 k-points, bands at 8 k-points, spin-polarised): 5.6 min on 32 vCPUs (AMD EPYC).", "r²SCAN+U single point with independent-particle optics (30 atoms, 120 k-points, 60-point k-mesh for the optics, 258 bands, k·p interpolation between the k-points, spin-polarised): 4.4 min on 16 vCPUs (AMD EPYC).", "r²SCAN+U single point with independent-particle optics (30 atoms, 120 k-points, 1 k-point for the optics, 88 empty bands, spin-polarised): 4.4 min on 16 vCPUs (AMD EPYC).", "Together these used 6.6 vCPU-hours."]}}